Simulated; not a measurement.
{"formula": "Cr3B7O13F", "space_group": "F-43c", "property": "altermagnetism and spin splitting", "method": {"name": "r²SCAN+U (U = 1 eV on Cr)", "program": "dft", "known_error": "Its classing of a given order agreed with a second analysis for all 137 antiferromagnets in our tests, and r²SCAN overstated the largest splitting by 40% in the one metal that we set against photoemission (Yang et al., arXiv:2405.12575)."}, "notes": ["These values belong to the calculated collinear order, which may well not be the real one, and another order would have others.", "In the calculated order, spins are opposed in half of the Cr–Cr pairs at 4.27 Å and in all at 6.04 Å. The real crystal's pattern can be another.", "The remaining notes are on the crystal's structure and ground state.", "In our tests on oxides, the gap in r²SCAN with a U missed measured ones by 0.5 eV on average, and was about as often too wide as too narrow.", "r²SCAN+U can choose the wrong magnetic order, or give one to a crystal that really has none."], "caution": "The crystal's structure or ground state is in some doubt; see the notes after the results.", "structure": {"cell": {"a": 12.074}, "sites": [["Cr", "24c", 0, 0.25, 0.25], ["B", "24d", 0.25, 0, 0], ["B", "32e", 0.0801, 0.0801, 0.0801], ["O", "8a", 0, 0, 0], ["O", "96h", 0.0188, 0.0969, 0.1799], ["F", "8b", 0.25, 0.25, 0.25]], "relaxed_in": "r²SCAN+U (U = 1 eV on Cr)", "starting_structure": "a calculated one from the Alexandria database"}, "values": {"is_altermagnet": true, "largest_spin_moment_within_a_sphere_μB": 3.15, "wave_type": "g", "mean_splitting_in_the_top_1_eV_of_filled_states_eV": 0.001, "mean_splitting_in_the_bottom_1_eV_of_empty_states_eV": 0.0, "largest_splitting_in_those_filled_states_eV": 0.009, "is_clearly_below_other_sorts_of_order": false, "best_other_order_less_best_altermagnet_meV_per_magnetic_atom": null}, "ground_state": {"method": "r²SCAN+U", "program": "dft", "energy_above_hull_meV_per_atom": 7, "magnetic_order": "antiferromagnetic", "kind_of_order_is_decided_in_this_method": false}, "notes_on_the_results": {"notes": ["It is an altermagnet, of g-wave type. No translation or inversion takes one spin's atoms to the other's, but a glide reflection does. So the two spins' bands are split, with a sign that changes across four surfaces through Γ. Of the orders that were searched, the best that isn't an altermagnet came out no higher than it. An order that alternates from cell to cell is no altermagnet. For each of the 3 distinct ways to double the cell, the one that is most like this order was also run, with no atom moved from this order's own relaxed structure. The lowest of those, which alternates across the (100) planes, lies within 0.5 meV per Cr of it, which is too close to rank.", "The splittings leave out spin–orbit coupling, and are between each band and the same band of the other spin at its k-point. A mean splitting is over a mesh of 251 k-points that is skewed to keep off the planes where symmetry allows no splitting. The largest splitting found in the top 1 eV of the filled states is 0.009 eV, between −0.58 and −0.57 eV from the valence top, at a point near k = (0.6, 0.2, 0.2). Bands are paired in order of energy, which understates a splitting where they cross. Here k is in the reciprocal axes of the conventional cell.", "The remaining notes are on the crystal's structure and ground state.", "The lowest calculated mixture of competing phases rests on the fitted energy of Cr, with which that metal's compounds are usually off by 0.1 eV for each of its atoms, and seldom by over 0.3. Alloys and other metal-rich compounds of Cr are left out in r²SCAN+U, and one of them might lower the mixture.", "The magnetic order is undecided, since the lowest states are too close to rank with confidence.", "The gap depends on the order: in r²SCAN+U and on the same k-points, another state, with a net moment of 4.0 μB per formula unit, has a gap that is 0.36 eV narrower."]}, "run_times": {"this_property": ["r²SCAN+U single point with band energies (48 atoms, 108 k-points, bands at 125 k-points, spin-polarised): 2.6 min on 16 vCPUs (AMD EPYC).", "r²SCAN+U single point, 4 runs (spin-polarised): from 30 s (48 atoms, 4×4×4 k-mesh) to 2.1 min (96 atoms, 32 k-points) on 16 vCPUs (AMD EPYC), summing to 6.2 min.", "Together these used 2.4 vCPU-hours."]}}